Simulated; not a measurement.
{"formula": "SrOs2O8", "space_group": "C2/m", "property": "relaxed structure and formation energy", "method": {"name": "r²SCAN+rVV10", "program": "dft", "known_error": "On layered crystals in our tests, it missed measured formation enthalpies by 0.08 eV per atom and volumes by 1.9% on average. Its competing phases and elements may have used any of our builds. Put on one zero, their energies agreed within 0.13 meV per atom in nine of ten, but about one magnetic run in fifty ended in another state."}, "notes": ["The values with spin–orbit coupling rest on a further run, with no atom moved and the spins started along c. All the others leave it out.", "The hull is built from a list of measured and predicted phases of these elements, in the same method. Most of those were relaxed by a learned potential and then loosely by DFT, which in a few left the potential's cell as it was.", "In our tests the cohesive energies of 22 transition metals missed by 0.4 eV per atom on average, and a compound carries its elements' errors in proportion.", "The states at the Fermi level are averaged over about 0.1 eV.", "A label such as O1 counts that element's sites, in the structure's order.", "The formation energy is relative to fcc Sr (ferromagnetic in r²SCAN+rVV10, unlike the real metal; the moments lower that metal by about 8 meV per Sr atom), hcp Os and O₂ molecules.", "Our list of phases has no other structure of this formula, so none was compared.", "Without a U, r²SCAN+rVV10 can turn an insulating oxide or halide with moments into a metal.", "The magnetic orders were compared without spin–orbit coupling, which is strong on Os, and can change which is lowest.", "r²SCAN+rVV10 can give a metal moments that are too large, or that the real one lacks, and can choose the wrong order."], "values": {"formation_energy_eV_per_atom": -1.44, "energy_above_hull_meV_per_atom": 89, "cohesive_energy_eV_per_atom": 5.25, "band_gap_eV": 0.0, "states_at_fermi_level_per_eV_per_atom": 0.47, "unenhanced_sommerfeld_coefficient_mJ_per_K2_per_mol_of_atoms": 1.1, "density_g_per_cm3": 5.61, "volume_Å3_per_atom": 16.04, "magnetic_order": "ferromagnetic", "kind_of_order_is_decided_in_this_method": true, "net_moment_μB_per_formula_unit": 2.0, "formation_energy_with_spin_orbit_eV_per_atom": -1.44, "band_gap_with_spin_orbit_eV": 0.0, "states_at_fermi_level_with_spin_orbit_per_eV_per_atom": 0.49, "dimensions_of_bonding": 2, "is_polar": false, "nearest_neighbours_Å": {"Os–O": 1.73, "Sr–O": 2.47}, "neighbours": {"Sr": "6 O (4 at 2.47 and 2 at 2.48 Å) [SrO₆ octahedron, angles 81 to 99°]", "Os": "4 O (1 at 1.73 and 3 at 1.74 Å) [OsO₄ tetrahedron]", "O1": "1 Os at 1.74 Å and 1 Sr at 2.48 Å", "O2": "1 Os at 1.73 Å", "O3": "1 Os at 1.74 Å and 1 Sr at 2.47 Å"}, "shortest_distances_of_other_pairs_Å": {"Os–Os": 3.94}, "lowest_mixture_of_other_formulas": [{"formula": "SrOsO5", "space_group": "Pbcm", "share_of_atoms": 0.424, "formation_energy_eV_per_atom": -1.759, "structure_is_from": "our own calculations"}, {"formula": "OsO4", "space_group": "C2/c", "share_of_atoms": 0.303, "formation_energy_eV_per_atom": -1.022, "structure_is_from": "the Materials Project"}, {"formula": "SrOs2O6", "space_group": "P-1", "share_of_atoms": 0.273, "formation_energy_eV_per_atom": -1.734, "structure_is_by_analogy": true}], "energy_above_that_mixture_meV_per_atom": 89}, "structure": {"cell": {"a": 11.674, "b": 6.356, "c": 4.766, "beta": 93.56}, "sites": [["Sr", "2a", 0, 0, 0], ["Os", "4i", 0.3357, 0, 0.3756], ["O", "4i", 0.1918, 0, 0.2562], ["O", "4i", 0.3414, 0, 0.7388], ["O", "8j", 0.0941, 0.2728, 0.7246]], "relaxed_in": "r²SCAN+rVV10", "before_relaxation": {"source": "a calculated one, made by putting other elements into a structure from the Materials Project or the Crystallography Open Database and relaxing it with the learned potential PET-OMat", "space_group": "P-3m1", "cell": {"a": 6.55, "c": 6.531}, "sites": [["Sr", "1a", 0, 0, 0], ["Os", "2d", "1/3", "2/3", 0.2949], ["O", "2d", "1/3", "2/3", 0.5619], ["O", "6i", 0.1868, 0.8132, 0.2029]]}}, "notes_on_the_results": {"notes": ["DFT reaches this structure both by itself and after a learned potential has taken the relaxation's first steps. No distortion of lower symmetry was looked for, except any that an order of spins or orbitals brings, so the crystal may be unstable against one.", "The crystal's relaxation began in space group P-3m1 with 11 atoms in the primitive cell, and didn't keep that symmetry.", "Through its 6 O, Sr shares corners with 6 Os. Through its 4 O, Os shares corners with 3 Sr.", "The strongest bonds, judged by their lengths, form layers, and the shortest contact between those is O–O at 2.97 Å.", "The starting structure's symmetry leaves electrons in a partly filled degenerate level, so strains that split it were tried too, and led to this state."]}, "run_times": {"relaxation_and_ground_state": ["r²SCAN+rVV10 single point, 15 runs (11 atoms): from 5 s (144 k-points, spin-polarised, light settings) to 19 s (72 k-points, spin-polarised, light settings) on 4 vCPUs, summing to 2.5 min.", "r²SCAN+rVV10 single point, 21 runs (spin-polarised): from 3 s (22 atoms, 72 k-points, light settings) to 57 s (44 atoms, 96 k-points, light settings) on 16 vCPUs, summing to 3.6 min.", "r²SCAN+rVV10 relaxation, 8 runs (spin-polarised): from 3 s (11 atoms, 96 k-points, 3 steps) to 2.4 min (11 atoms, 243 k-points, 22 steps) on 16 vCPUs, summing to 3.8 min.", "r²SCAN+rVV10 single point with band energies, 2 runs (11 atoms, 576 k-points, spin-polarised): 9 s (bands at 5 k-points) and 24 s (bands at 370 k-points) on 16 vCPUs.", "r²SCAN+rVV10 single point with density of states (11 atoms, 135 k-points, 1,080-point k-mesh for the density of states, spin-polarised): 15 s on 16 vCPUs (Intel Xeon).", "r²SCAN+rVV10+SOC single point with density of states (11 atoms, 135 k-points, 1,080-point k-mesh for the density of states): 71 s on 16 vCPUs (Intel Xeon).", "Together these used 2.6 vCPU-hours."]}}